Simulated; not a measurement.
{"material": "amorphous SiO₂/largely crystalline HfO₂ with an oxide layer of 50% Bi and 50% Sn, at 3.6×10¹⁴ cations/cm²", "family": "thinner and thicker dipole layers between amorphous silica and largely crystalline hafnia", "design": {"dopant": "Bi", "codopant": "Sn", "share": 50, "cations": 4}, "added_cations_1e14_per_cm2": {"Bi": 1.81, "Sn": 1.81}, "method": "Learned potentials made this structure. NEP89 quenched the two films, and PET-MAD relaxed them, and then, with every mass set to 25 u, melted the middle of the stack at 5000 K, held it at 3200 K for 4.5 ps, cooled it to 1400 K in 9 ps and then to 100 K, and relaxed it. r²SCAN at 500 eV (PAW, Γ point, dipole correction) then relaxed it for up to 12 steps, towards 0.12 eV/Å. Atoms tagged 0 stayed where the potentials put them, and those tagged 2 moved as one body. The undoped stacks' and crystalline oxides' values were calculated beforehand in the DFT code, with the same PAW files. A threshold shift is the vacuum step of a blank, which is the same stack with a layer of HfO₂, less this stack's. The blank's layer has as many cations as this one. What HSE06 adds to the blank is taken from a blank with eight. No cell was tested for whether bonds still join the silica to the hafnia.", "check_against_measurements": "At this dose the method failed its check. With La, Al and Y, mean shifts from the blank were 0.165 V off, where predicting no shift gives 0.166, though the three came out in the measured order. From the stack with no layer, which wasn't the check's zero, they were 0.05 V off. The measured values were interpolated or scaled from other doses, and the other elements and quantities are unchecked at this one. No measured shift was compared for Bi. No measured shift was compared for Sn.", "limits": "There is no silicon channel, gate metal or fixed charge, and the layer was put at the interface by hand. The potentials have no explicit long-range electrostatics. PET-MAD's energies favour large dipoles more than r²SCAN's do, so it probably exaggerates differences between layers. The slab's free faces can set its gap. The melt's height is fixed by an assumed volume for each oxide, which the added thickness mostly repeats.", "note": "This is one small glass. Its step scatters from glass to glass by 0.6 to 1.2 V, depending on the layer, so only the mean of many is a prediction. A state's shares are as the DFT code divides it among the atoms, and another division would give other shares.", "zero_of_the_shifts": "The blank only adds HfO₂ to HfO₂, which should shift nothing, yet its vacuum step lies 0.21 ± 0.05 V from that of the stack with no layer, for an unknown cause. So the zero of these shifts is unsure by about that much, and those from the blank were mostly more negative than the measured ones. This layer's mean shift is negative from the blank and positive from the stack with no layer, so the calculation doesn't show which way it moves a threshold.", "threshold_shift_of_all_cells_V": {"mean": -0.192, "standard_error": 0.061, "cells": 123, "mean_from_the_stack_with_no_layer": 0.01}, "r2SCAN": {"vacuum_step_hafnia_less_silica_eV": -1.51, "slab_gap_eV": 4.091, "highest_filled_state_shares": {"Si": 0.0, "O": 0.95, "Hf": 0.05, "Sn": 0.0, "Bi": 0.0}, "lowest_empty_state_shares": {"Si": 0.02, "O": 0.5, "Hf": 0.15, "Sn": 0.09, "Bi": 0.25}, "threshold_shift_V": -0.897, "largest_force_left_eV_per_angstrom": 0.076, "dopants": {"Bi": {"effective_coordination_number": 4.2, "oxygen_bond_angstrom": 2.249, "share_of_its_oxygens_on_Si": 0.38, "share_of_its_oxygens_on_Hf": 0.75}, "Sn": {"effective_coordination_number": 4.44, "oxygen_bond_angstrom": 1.98, "share_of_its_oxygens_on_Si": 0.56, "share_of_its_oxygens_on_Hf": 0.33}}, "Si_O_Si_bridges": 42, "oxygens_on_one_Si": 12, "O_O_bonds": 0}, "structure_from_the_learned_potentials": {"cell_angstrom": [10.5, 10.5, 28.0], "elements": "Si O O O O O Si O O O O O Si Si O Si O O O Si O O O Si O Si Si Si O O Si Si O Si Si Si O O O Si Si O Si O O Si O O O O O Si O Si O O O O Si O Si O Si O O O O O O O O O O O O O O O Hf Hf O O O O O Hf Hf Hf Hf O O O O O O O Hf O Hf Hf O Hf O Hf Hf O O O O O Hf O O O O O O Hf O O O Hf O O Hf Hf O Hf O O Hf O Hf Hf O Hf O O O O O O Hf Hf Sn O O O Sn O O Bi Bi O O", "tags": "11011111001111111000010010000111011000100000100000101010101000101110011111122212122121211121221121222221222111211212211212111112221221221112221111111111111", "positions_angstrom": [[0.555, 1.397, 11.457], [3.853, 6.191, 12.525], [5.498, 1.942, 7.76], [5.702, 8.112, 11.919], [9.682, 0.943, 12.177], [3.745, 7.584, 10.033], [2.569, 6.672, 9.416], [3.133, 5.728, 14.971], [8.62, 5.064, 6.661], [3.021, 6.167, 7.967], [3.732, 3.68, 12.115], [10.065, 9.468, 14.68], [4.988, 8.47, 10.528], [10.096, 0.156, 15.718], [4.135, 8.121, 14.117], [7.809, 6.052, 13.676], [6.374, 6.736, 14.075], [2.45, 4.68, 5.758], [6.457, 4.384, 7.989], [3.416, 8.642, 6.222], [3.221, 0.674, 7.4], [7.844, 5.688, 9.443], [1.993, 8.897, 7.017], [6.089, 3.212, 6.938], [7.56, 3.316, 10.747], [8.752, 9.887, 7.283], [2.376, 6.126, 6.452], [6.188, 8.374, 7.772], [5.011, 3.895, 5.935], [3.665, 1.688, 9.861], [3.959, 5.084, 11.361], [3.286, 0.569, 10.975], [9.232, 0.253, 5.983], [7.105, 4.888, 10.709], [3.106, 6.865, 13.797], [0.744, 7.982, 7.544], [3.233, 3.182, 7.753], [9.786, 8.64, 7.455], [1.173, 7.492, 9.092], [7.53, 5.58, 7.776], [8.826, 3.444, 6.562], [0.48, 1.343, 7.6], [0.002, 1.269, 6.041], [3.533, 9.895, 5.191], [2.669, 5.358, 10.378], [3.462, 3.5, 6.154], [7.404, 2.807, 6.09], [4.726, 8.61, 7.155], [8.807, 0.345, 8.602], [3.287, 2.171, 5.247], [0.224, 5.52, 15.36], [3.953, 1.818, 8.302], [1.416, 2.417, 12.444], [2.821, 0.724, 5.794], [5.444, 5.08, 10.671], [9.991, 2.781, 5.634], [1.073, 0.234, 16.475], [9.069, 2.975, 8.104], [5.686, 8.108, 13.556], [6.768, 6.92, 7.354], [9.789, 1.638, 8.661], [0.836, 6.633, 6.614], [2.972, 2.536, 12.946], [7.237, 9.408, 7.109], [4.295, 9.898, 10.701], [10.48, 2.037, 10.066], [1.68, 0.28, 10.997], [3.229, 7.18, 5.54], [1.272, 0.677, 5.28], [7.55, 5.421, 12.199], [9.019, 7.088, 13.56], [6.12, 8.528, 9.376], [1.076, 5.788, 18.336], [8.689, 5.725, 19.013], [6.137, 2.009, 18.634], [10.006, 5.421, 22.76], [1.949, 5.427, 22.799], [7.517, 3.678, 20.991], [2.27, 1.944, 17.241], [0.801, 0.171, 22.38], [8.72, 1.552, 19.033], [10.044, 3.67, 20.802], [1.95, 8.92, 22.799], [6.45, 7.1, 17.391], [4.751, 5.433, 22.741], [10.25, 0.232, 18.785], [3.382, 8.925, 21.264], [9.768, 3.694, 15.267], [1.872, 5.4, 16.578], [3.59, 9.0, 19.09], [4.752, 1.932, 22.742], [0.881, 8.944, 18.678], [10.043, 7.172, 20.803], [4.792, 7.177, 20.782], [3.536, 3.74, 17.026], [3.571, 0.206, 17.093], [8.634, 5.428, 21.287], [8.987, 7.334, 16.953], [8.634, 1.928, 21.286], [0.802, 7.173, 22.381], [7.519, 7.18, 20.991], [6.042, 0.181, 22.374], [4.751, 8.93, 22.738], [2.379, 8.96, 17.342], [0.803, 3.672, 22.381], [2.263, 0.173, 20.981], [4.791, 3.676, 20.786], [3.494, 7.283, 17.206], [6.603, 1.689, 13.072], [4.014, 5.454, 19.183], [6.044, 3.679, 22.374], [8.614, 3.596, 16.97], [6.083, 8.984, 19.0], [7.191, 5.43, 22.804], [3.62, 1.957, 19.015], [2.266, 3.676, 20.984], [10.006, 8.929, 22.758], [7.556, 8.824, 17.616], [6.495, 10.496, 17.052], [1.953, 1.922, 22.799], [9.376, 3.554, 13.364], [6.044, 7.18, 22.371], [6.066, 4.55, 17.41], [9.063, 10.366, 17.025], [4.823, 7.278, 18.657], [7.831, 5.527, 17.198], [6.206, 2.306, 15.814], [3.383, 1.925, 21.267], [7.194, 1.932, 22.809], [7.515, 0.182, 20.992], [4.815, 3.647, 18.702], [7.191, 8.932, 22.805], [3.382, 5.428, 21.266], [5.013, 0.223, 18.613], [2.263, 7.175, 20.98], [8.633, 8.931, 21.285], [8.834, 8.908, 19.165], [1.111, 3.393, 16.313], [3.655, 1.12, 12.461], [4.79, 0.178, 20.786], [10.011, 1.922, 22.755], [10.042, 0.169, 20.8], [10.217, 7.134, 18.667], [7.665, 1.785, 17.3], [8.259, 2.346, 12.33], [3.37, 2.644, 14.509], [8.012, 5.12, 15.042], [1.057, 1.669, 18.689], [0.034, 7.513, 14.71], [9.493, 1.611, 15.368], [1.626, 7.401, 13.506], [5.457, 0.69, 14.472], [4.982, 4.072, 15.32], [6.496, 9.346, 14.183], [1.198, 7.635, 16.336]]}, "structure_after_r2SCAN": {"cell_angstrom": [10.5, 10.5, 28.0], "elements": "Si O O O O O Si O O O O O Si Si O Si O O O Si O O O Si O Si Si Si O O Si Si O Si Si Si O O O Si Si O Si O O Si O O O O O Si O Si O O O O Si O Si O Si O O O O O O O O O O O O O O O Hf Hf O O O O O Hf Hf Hf Hf O O O O O O O Hf O Hf Hf O Hf O Hf Hf O O O O O Hf O O O O O O Hf O O O Hf O O Hf Hf O Hf O O Hf O Hf Hf O Hf O O O O O O Hf Hf Sn O O O Sn O O Bi Bi O O", "tags": "11011111001111111000010010000111011000100000100000101010101000101110011111122212122121211121221121222221222111211212211212111112221221221112221111111111111", "positions_angstrom": [[0.532, 1.468, 11.436], [3.836, 6.381, 12.374], [5.498, 1.942, 7.76], [5.721, 8.358, 11.923], [9.676, 1.018, 12.166], [3.77, 7.604, 10.002], [2.57, 6.7, 9.407], [2.945, 6.013, 14.716], [8.62, 5.064, 6.661], [3.021, 6.167, 7.967], [3.712, 3.832, 12.256], [9.81, 9.757, 14.372], [4.969, 8.555, 10.51], [9.931, 0.472, 15.384], [3.984, 8.364, 13.926], [7.67, 6.28, 13.474], [6.198, 6.831, 13.962], [2.45, 4.68, 5.758], [6.457, 4.384, 7.989], [3.416, 8.642, 6.222], [3.221, 0.674, 7.4], [7.839, 5.698, 9.42], [1.993, 8.897, 7.017], [6.089, 3.212, 6.938], [7.465, 3.33, 10.724], [8.752, 9.887, 7.283], [2.376, 6.126, 6.452], [6.188, 8.374, 7.772], [5.011, 3.895, 5.935], [3.648, 1.762, 9.864], [3.92, 5.153, 11.332], [3.254, 0.648, 10.974], [9.232, 0.253, 5.983], [7.034, 4.896, 10.634], [2.967, 7.124, 13.528], [0.744, 7.982, 7.544], [3.233, 3.182, 7.753], [9.786, 8.64, 7.455], [1.174, 7.513, 9.091], [7.53, 5.58, 7.776], [8.826, 3.444, 6.562], [0.48, 1.343, 7.6], [0.002, 1.269, 6.041], [3.533, 9.895, 5.191], [2.62, 5.378, 10.363], [3.462, 3.5, 6.154], [7.404, 2.807, 6.09], [4.726, 8.61, 7.155], [8.807, 0.345, 8.602], [3.287, 2.171, 5.247], [0.078, 5.893, 15.042], [3.953, 1.818, 8.302], [1.371, 2.536, 12.378], [2.821, 0.724, 5.794], [5.371, 5.077, 10.597], [9.991, 2.781, 5.634], [0.988, 0.569, 15.938], [9.069, 2.975, 8.104], [5.582, 8.274, 13.551], [6.768, 6.92, 7.354], [9.789, 1.638, 8.661], [0.836, 6.633, 6.614], [2.887, 2.626, 12.951], [7.237, 9.408, 7.109], [4.214, 9.957, 10.636], [10.473, 2.086, 10.042], [1.656, 0.346, 11.014], [3.229, 7.18, 5.54], [1.272, 0.677, 5.28], [7.422, 5.535, 12.079], [8.804, 7.385, 13.277], [6.115, 8.566, 9.372], [0.845, 6.253, 18.035], [8.447, 6.075, 18.759], [5.925, 2.394, 18.29], [9.758, 5.809, 22.465], [1.7, 5.815, 22.504], [7.269, 4.067, 20.696], [2.138, 2.295, 16.783], [0.552, 0.559, 22.085], [8.508, 1.918, 18.748], [9.795, 4.059, 20.508], [1.702, 9.308, 22.504], [6.243, 7.422, 17.156], [4.502, 5.821, 22.446], [10.024, 0.576, 18.509], [3.133, 9.314, 20.97], [9.643, 4.04, 15.027], [1.689, 5.814, 16.31], [3.352, 9.385, 18.791], [4.504, 2.32, 22.448], [0.635, 9.304, 18.285], [9.794, 7.561, 20.508], [4.543, 7.566, 20.488], [3.349, 4.124, 16.759], [3.446, 0.542, 16.758], [8.386, 5.816, 20.992], [8.78, 7.66, 16.676], [8.385, 2.317, 20.992], [0.553, 7.561, 22.087], [7.271, 7.568, 20.697], [5.794, 0.569, 22.08], [4.502, 9.318, 22.444], [2.172, 9.341, 16.993], [0.554, 4.06, 22.087], [2.014, 0.561, 20.686], [4.542, 4.064, 20.491], [3.273, 7.638, 16.92], [6.694, 1.437, 12.943], [3.806, 5.834, 18.886], [5.795, 4.068, 22.079], [8.489, 3.957, 16.759], [5.86, 9.388, 18.622], [6.942, 5.818, 22.509], [3.401, 2.329, 18.7], [2.017, 4.064, 20.689], [9.758, 9.317, 22.464], [7.33, 9.169, 17.226], [6.331, 10.912, 16.705], [1.704, 2.31, 22.504], [9.311, 3.763, 13.125], [5.795, 7.568, 22.076], [5.862, 4.88, 17.076], [8.945, 10.675, 16.73], [4.592, 7.666, 18.368], [7.64, 5.868, 16.937], [6.142, 2.694, 15.456], [3.134, 2.313, 20.972], [6.945, 2.32, 22.514], [7.267, 0.57, 20.698], [4.594, 4.013, 18.417], [6.942, 9.32, 22.51], [3.133, 5.816, 20.972], [4.804, 0.62, 18.319], [2.014, 7.564, 20.685], [8.385, 9.319, 20.99], [8.562, 9.271, 18.853], [0.942, 3.787, 16.033], [3.62, 1.244, 12.445], [4.542, 0.567, 20.491], [9.762, 2.31, 22.46], [9.793, 0.557, 20.505], [9.945, 7.527, 18.408], [7.532, 2.182, 17.005], [8.228, 2.383, 12.293], [3.146, 2.709, 14.544], [7.949, 5.381, 14.824], [0.871, 1.913, 18.199], [-0.099, 7.844, 14.302], [9.271, 1.937, 15.117], [1.51, 7.656, 13.109], [5.426, 0.832, 14.462], [4.816, 4.388, 15.074], [6.379, 9.357, 14.436], [1.099, 8.024, 15.887]]}, "run_times": ["melt and quench of 2 cells with the learned potential PET-MAD, 64 runs (155 atoms): 1,879 to 5,284 s each on 4 vCPUs (AMD EPYC, Intel Xeon).", "r²SCAN relaxation, 128 runs (155 atoms): 81 to 1,087 s each on 16 vCPUs (AMD EPYC, Intel Xeon).", "HSE06 single point, 4 runs (155 atoms): 502 to 830 s each on 16 vCPUs (AMD EPYC, Intel Xeon)."]}